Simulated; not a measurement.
{"formula": "Y5Zn2Sb", "space_group": "I4/mcm", "property": "optical response and colour of a metal", "method": {"name": "r²SCAN", "program": "dft", "known_error": "In our tests on 21 metals, its reflectance near 633 nm missed the measured one by 4 percentage points in the median, but by 19 to 28 in copper, TiN and AuAl₂, and in an earlier test by 38 in VN."}, "notes": ["The spectrum is that of independent particles, without local fields or spin–orbit coupling. The free electrons' damping isn't calculated, but taken as 0.1 eV. The transitions between bands are smeared by 0.1 eV, and their lifetimes, which would smooth peaks and dips, are left out.", "A reflectance is a flat surface's at normal incidence, and the colour is that of its mirror reflection in daylight. They and ε are means over polarisations. The film is free-standing and has that mean ε, and the sunlight is AM1.5G. The sphere is far smaller than the wavelength, and a value for a range is a mean over photon energy. The dip is the lowest clear local minimum from 390 to 750 nm, and its place is only rough.", "The lowest plasmon is taken as the first energy at which ε₁ rises through zero with an ε₂ under 2, or under 5 if that zero is sharp. The strongest peak of energy loss can lie far higher. Over 8 eV ε₁ often grazes zero, so the plasmon can be many eV wide, and another zero could have counted. Its energy hasn't been tested against measurement."], "values": {"unscreened_plasma_energy_of_free_electrons_eV": 1.8, "least_unscreened_plasma_energy_over_polarisations_eV": 1.74, "polarisation_of_plasmon_and_onset": "none, as they are those of the mean ε", "lowest_plasmon_eV": 13.29, "interband_onset_eV": null, "reflectance_percent": {"450 nm": 36, "550 nm": 47, "633 nm": 50, "650 nm": 51}, "permittivity_at_633_nm": {"ε1": -2.6, "ε2": 12}, "dip_in_reflectance": {"wavelength_nm": 410, "reflectance_percent": 34}, "interband_ε2": {"0.5 eV": 56, "0.75 eV": 39, "1 eV": 40, "1.25 eV": 32, "1.5 eV": 21, "2 eV": 12, "3 eV": 7.5, "5 eV": 6.8}, "plasmonic_quality_−ε1/ε2_at_633_nm": 0.21, "colour_CIELAB": {"L*": 74, "a*": 2, "b*": 11, "C*": 11}, "sunlight_absorbed_by_an_opaque_piece_percent": 46, "daylight_through_a_10_nm_film_percent": 41, "width_of_hyperbolic_range_eV": 0.0, "absorption_of_a_small_sphere_in_water_um2_per_um3": {"400 to 700 nm": 24, "700 to 1350 nm": 6.2}, "mean_interband_ε2_from_800_to_2500_nm": 37}, "structure": {"cell": {"a": 8.083, "c": 12.848}, "sites": [["Y", "4c", 0, 0, 0], ["Y", "16l", 0.1558, 0.6558, 0.1434], ["Zn", "8h", 0.3643, 0.8643, 0], ["Sb", "4a", 0, 0, 0.25]], "relaxed_in": "r²SCAN", "starting_structure": "a calculated one from the Alexandria database"}, "ground_state": {"method": "r²SCAN", "program": "dft", "energy_above_hull_meV_per_atom": 0, "magnetic_order": "none"}, "notes_on_the_results": {"notes": ["The free electrons' plasma energy is 1.80 eV (1.7 across c and 1.9 along c). The mean ε₁ first rises through zero at 0.20 eV, but with an ε₂ of 127 that is too damped to count as a plasmon. The lowest zero that is sharp, or has little loss, is the plasmon at 13.29 eV.", "Up to 8 eV, the mean ε₂ of the transitions between bands has a local peak of 7.4 at 6.0 eV. It is already over 1 at 0.3 eV, the lowest energy that is looked at, so no onset is given. A clear window, in which it stays under 1 just above the plasmon, is looked for only where the plasmon lies under 5 eV.", "At 633 nm, depending on the polarisation, it reflects 48% across c and 55% along c, a contrast of 7 points.", "The absorption of a small sphere of it in water has no strong, clear peak between 0.5 and 5 eV, but rises to 70 μm² per μm³ by 5 eV. The sphere's plasmon needs ε₁ near −3.5 and a small ε₂.", "From 2.26 eV to 3.08 eV, ε₁ is negative for one polarisation and positive for another, and that is the widest of several such stretches. But to count as hyperbolic it has to be larger in size than ε₂ in both, and no such range is 0.05 eV wide. Within that stretch it comes nearest at 2.52 eV, where ε is 2.3 + 8.4i across c and −3.7 + 7.8i along c."]}, "run_times": {"this_property": ["r²SCAN single point with independent-particle optics (16 atoms, 144 k-points, 36-point k-mesh for the optics, 261 bands, k·p interpolation between the k-points): 8.8 min on 4 vCPUs (AMD EPYC 7R43)."]}}